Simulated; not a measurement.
{"formula": "PdBiSb", "space_group": "P2_1/m", "property": "Bader charges", "method": {"name": "r²SCAN+rVV10, with Bader's analysis of the density", "program": "our DFT code", "known_error": "In our tests on over 100 crystals, our DFT code's and VASP's mean charges of an element differed by 0.01 e in the median, and by about 0.3 e at most, in perchlorates, where our DFT code's match a calculation with all the electrons."}, "notes": ["A Bader charge is not an oxidation state: in a salt it's usually smaller, and in an alloy it also counts how the atoms share the space.", "Our own script averages the atoms' charges, and gives any maximum of the density on a bond between two like atoms of a non-metal or metalloid to those atoms.", "Electrons between the atoms, as in an electride, count as an atom's unless the density has a maximum there.", "The values leave out spin–orbit coupling."], "caution": "The crystal's structure or ground state is in some doubt; see the notes after the results.", "structure": {"cell": {"a": 5.097, "b": 4.327, "c": 7.086, "beta": 106.63}, "sites": [["Pd", "2e", 0.1759, 0.25, 0.299], ["Bi", "2e", 0.7442, 0.25, 0.9423], ["Sb", "2e", 0.7395, 0.25, 0.4573]], "relaxed_in": "r²SCAN+rVV10", "starting_structure": "a calculated one from the Alexandria database"}, "values": {"mean_charges_e": {"Pd": -0.58, "Bi": 0.28, "Sb": 0.3}, "mean_basin_volumes_Å3": {"Pd": 20.2, "Bi": 29.3, "Sb": 25.4}}, "ground_state": {"method": "r²SCAN+rVV10", "program": "our DFT code", "energy_above_hull_meV_per_atom": 47, "magnetic_order": "none"}, "notes_on_the_results": {"notes": ["The remaining notes are on the crystal's structure and ground state.", "Another structure of this formula, one built by analogy with a form of PtBiSb, in space group P2_13, lies 30 meV per atom below the crystal."]}, "run_times": {"this_property": ["Our DFT code, r²SCAN+rVV10 single point with Bader charges (6 atoms, 560 k-points): 15 s on 16 vCPUs (Intel Xeon)."]}}